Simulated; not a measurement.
{"formula": "Cr2N", "space_group": "I4_1/amd", "property": "orbital make-up of the electronic states", "method": {"name": "r²SCAN, with Löwdin's projections of the states", "program": "our DFT code", "known_error": "In our tests on 61 crystals, our DFT code and VASP agreed within 0.05 eV on a centre and 1 point on a share nine times in ten, but another choice of orbitals often changes a share by 10 to 60% of itself, and typically moves a centre by 0.1 eV, or by 0.3 for an early metal's d and 0.7 for a metal's p."}, "notes": ["Our DFT code projects the states on free atoms' orbitals, made orthogonal by Löwdin's method, and our own script averages over energy, so counts and shares are approximate.", "A shell's centre is the mean energy of the middle 80% of its filled states, over all its element's atoms, and its marks are the means around their 10% and 90% points. Its count includes its share of the bonds, so a formally empty shell has one too.", "What a shell has below the lowest energy that is counted, as in the 2s bands of N, O and F, is left out, so its count can be short.", "Energies are from the Fermi level, and states are counted down to −12 eV. A shell may have gaps between its marks, so its centre is a mean and needn't be a level. Weight in a distant band can pull a mark far out, and the centre too.", "Densities of states are of both spins, and are converged to about 5%, except beside narrow peaks and in dips. Those at the Fermi level are averaged over about 0.1 eV, so beside a steep edge they take in its tail.", "The rest of the states lies in shells that aren't named, such as most elements' outer s, or in no orbital, as between the atoms. Most metals' empty p shells aren't projected on, so their neighbours' counts and shares take in part of that weight.", "The remaining notes are on the crystal's structure and ground state.", "A non-collinear magnetic order, of which none was calculated, may be lower.", "r²SCAN can give a metal moments that are too large, or that the real one lacks, and can choose the wrong order.", "r²SCAN puts the magnetic metals Cr, Fe and Co too low in energy beside many of their compounds, so this crystal's energy above the hull may be too high."], "caution": "The crystal's structure or ground state is in some doubt; see the notes after the results.", "values": {"filled_shells": {"Cr 3d": {"electrons_per_atom": 4.8, "centre_eV": -2.61, "lower_mark_eV": -6.2, "upper_mark_eV": -0.8}, "N 2p": {"electrons_per_atom": 4.2, "centre_eV": -6.03, "lower_mark_eV": -7.5, "upper_mark_eV": -2.9}}, "states_at_the_fermi_level_per_eV_per_atom": 0.61, "mean_states_per_eV_per_atom_in_ranges_from_the_fermi_level": {"−1.5 to 0 eV": 0.69, "−0.3 to 0 eV": 0.49, "0 to 0.3 eV": 0.74, "0 to 1.5 eV": 0.66}, "shares_at_the_fermi_level_percent": {"Cr 3d": 85, "N 2p": 7, "the rest": 9}, "states_at_the_fermi_level_per_eV_per_atom_of_its_element": {"Cr 3d": 0.78, "N 2p": 0.12}}, "structure": {"origin_choice": 2, "cell": {"a": 4.036, "c": 8.354}, "sites": [["Cr", "8e", 0, 0.25, 0.1113], ["N", "4a", 0, 0.75, 0.125]], "relaxed_in": "r²SCAN", "starting_structure": "a calculated one from the Alexandria database"}, "ground_state": {"method": "r²SCAN", "program": "our DFT code", "energy_above_hull_meV_per_atom": 153, "magnetic_order": "antiferromagnetic"}, "notes_on_the_results": {"notes": ["Within 1.5 eV of the Fermi level the density of states, per eV and atom and averaged over about 0.1 eV, is highest (1.81) at −1.30 eV. It stays above half of that from −1.43 to −1.12 eV. Within 1.5 eV of the Fermi level it is lowest (0.21) at +0.60 eV.", "The remaining notes are on the crystal's structure and ground state.", "Another structure of this formula, one built by analogy with a form of Mn₂N, in space group Pbcn, lies 26 meV per atom below the crystal.", "Another structure of this formula, a measured one (COD 4311894) in space group P-31m, lies 15 meV per atom below the crystal."]}, "run_times": {"this_property": ["Our DFT code, r²SCAN single point with density of states (6 atoms, 10×10×10 k-mesh, 18×18×18 k-mesh for the density of states, spin-polarised): 26 s on 16 vCPUs (Intel Xeon)."]}}